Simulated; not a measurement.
{"formula": "Y2HfPt2", "space_group": "P4/mbm", "property": "Bader charges", "method": {"name": "r²SCAN, with Bader's analysis of the density", "program": "our DFT code", "known_error": "In our tests on over 100 crystals, our DFT code's and VASP's mean charges of an element differed by 0.01 e in the median, and by about 0.3 e at most, in perchlorates, where our DFT code's match a calculation with all the electrons."}, "notes": ["A Bader charge is not an oxidation state: in a salt it's usually smaller, and in an alloy it also counts how the atoms share the space.", "Our own script averages the atoms' charges, and gives any maximum of the density on a bond between two like atoms of a non-metal or metalloid to those atoms.", "Electrons between the atoms, as in an electride, count as an atom's unless the density has a maximum there.", "The values leave out spin–orbit coupling."], "values": {"mean_charges_e": {"Y": 1.65, "Hf": 0.94, "Pt": -2.12}, "mean_basin_volumes_Å3": {"Y": 15.9, "Hf": 21.1, "Pt": 29.7}}, "structure": {"cell": {"a": 7, "c": 4.585}, "sites": [["Y", "4g", 0.17, 0.67, 0], ["Hf", "2b", 0, 0, 0.5], ["Pt", "4h", 0.3597, 0.8597, 0.5]], "relaxed_in": "r²SCAN", "starting_structure": "a calculated one from the Alexandria database"}, "ground_state": {"method": "r²SCAN", "program": "our DFT code", "energy_above_hull_meV_per_atom": 97, "magnetic_order": "none"}, "run_times": {"this_property": ["Our DFT code, r²SCAN single point with Bader charges (10 atoms, 384 k-points): 46 s on 4 vCPUs (Intel Xeon)."]}}